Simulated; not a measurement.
{"formula": "Cs2NaLiSe2", "space_group": "Ibam", "property": "refractive index and optical absorption", "method": {"name": "r²SCAN+rVV10 by independent particles, moved to HSE06's gap, without excitons, local fields, phonons or spin–orbit coupling", "program": "dft", "known_error": "In our tests on 54 crystals with direct gaps over 1.2 eV, it missed the refractive index measured below the gap by 3% on average, while Abbe numbers were about a quarter too high, and absorption near the edge was often only half the measured."}, "notes": ["The onsets share the error of HSE06's gap. In our tests on 150 semiconductors to which it gave 1 to 4 eV, HSE06 missed the measured gap by 0.3 eV on average, and was up to about 1 eV too narrow in ionic ones.", "Coordinates of k are in the reciprocal axes of the conventional cell.", "The remaining notes are on the crystal's structure and ground state.", "The gap in r²SCAN+rVV10 is typically 20 to 30% too narrow, by our tests."], "caution": "Some of these results are doubtful; see the notes after them.", "values": {"refractive_index_at_long_wavelengths": 2.01, "electronic_permittivity": 4.05, "refractive_index_at_589_nm": 2.1, "birefringence_at_long_wavelengths": 0.002, "birefringence_at_589_nm": 0.003, "abbe_number": 15, "onset_of_direct_absorption_at_1_per_μm_eV": 3.39, "onset_above_band_gap_eV": 0.12, "onset_of_direct_absorption_at_10_per_μm_eV": 4.07, "direct_absorption_at_589_nm_per_μm": 0, "efficiency_of_an_ideal_solar_cell_0.5_μm_thick_by_direct_absorption_percent": 1.6}, "structure": {"cell": {"a": 6.83, "b": 15.809, "c": 6.791}, "sites": [["Cs", "8j", 0.2535, 0.3261, 0], ["Na", "4a", 0, 0, 0.25], ["Li", "4b", 0.5, 0, 0.25], ["Se", "8j", 0.2297, 0.5905, 0]], "relaxed_in": "r²SCAN+rVV10", "starting_structure": "a calculated one from the Alexandria database"}, "ground_state": {"method": "r²SCAN+rVV10", "program": "dft", "energy_above_hull_meV_per_atom": 9, "magnetic_order": "none"}, "notes_on_the_results": {"notes": ["Every transition is moved up by 0.49 eV, which makes the least direct gap 3.38 eV, as in HSE06. The band gap in HSE06 is 3.27 eV, and without phonons nothing is absorbed between the two.", "The transition across r²SCAN+rVV10's least direct gap, at a point near k = (0, 0.66, 0), is weak: its Kane energy 2|p|²/m is 0.76 eV, as a mean over polarisations (1.1 along a, 0.00 along b and 1.2 along c). That is summed over the 2 transitions within about 0.03 eV of the lowest. The first transition at that point whose mean Kane energy is 1 eV or more lies 0.78 eV higher.", "Some polarisation reaches 1 per μm at 3.38 eV, and at 3.70 eV all of them do, a spread of 0.32 eV. By axis, it is first reached at 3.38 eV along a, 3.70 eV along b and 3.38 eV along c.", "Up to 10 eV, the mean ε₂, smoothed by 0.1 eV, has a peak of 8.2 at 5.9 eV.", "Spin–orbit coupling, which is left out, narrows the least direct gap by 0.13 eV, and may move the onsets by as much."]}, "run_times": {"this_property": ["HSE06 single point with band energies (12 atoms, 32 k-points, bands at 5 k-points): 45 s on 16 vCPUs (Intel Xeon).", "r²SCAN+rVV10 single point with independent-particle optics (12 atoms, 48 k-points, 127 bands, k·p interpolation between the k-points): 91 s on 4 vCPUs (Intel Xeon).", "r²SCAN+rVV10 single point with independent-particle optics (12 atoms, 48 k-points, 1 k-point for the optics, 27 empty bands): 50 s on 4 vCPUs (Intel Xeon).", "Together these used 21 vCPU-minutes."]}}